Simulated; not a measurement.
{"formula": "Hf2Ge", "space_group": "I4/mcm", "property": "a calculation that gave no result", "of": {"calculation": "the Boltzmann equation for a metal", "settings": {"spin-orbit": true, "functional": "PBEsol"}}, "method": {"name": "An attempt at harmonic phonons and their coupling to the electrons by linear response in PBEsol, with spin–orbit coupling, and then at the Boltzmann equation", "program": "dft"}, "caution": "The crystal's structure or ground state is in some doubt; see the notes after the results.", "structure": {"cell": {"a": 6.606, "c": 5.278}, "sites": [["Hf", "8h", 0.1552, 0.6552, 0], ["Ge", "4a", 0, 0, 0.25]], "relaxed_in": "r²SCAN", "starting_structure": "a calculated one from the Materials Project"}, "ground_state": {"method": "r²SCAN", "program": "dft", "energy_above_hull_meV_per_atom": 0, "magnetic_order": "none"}, "notes_on_the_results": {"notes": ["No value is given. The calculation couldn't be completed. There were 2 runs, in which the phonons' mesh, the k-points and the Fermi surface's mesh stood for supercells of the following widths. At 16, 32 and 84 Å, the run couldn't be completed. At 19, 38 and 115 Å, the same happened. For the linear response, the crystal was first relaxed again in PBEsol, where its volume is 2.2% smaller. The second relaxation has no spin–orbit coupling.", "The remaining notes are on the crystal's structure and ground state.", "Learned potentials relaxed some other structures of this formula and put them higher, and DFT didn't calculate them, so one may still be lower."]}, "run_times": {"this_calculation": ["PBEsol single point, 2 runs (6 atoms): 6 s (96 k-points) and 15 s (768 k-points) on 4 vCPUs (Intel Xeon).", "PBEsol relaxation, 2 runs (6 atoms): 17 s (7×7×7 k-mesh, 5 steps) and 23 s (768 k-points, 4 steps) on 4 vCPUs.", "PBEsol+SOC DFPT electron–phonon coupling with its ground state, Boltzmann resistivity and Eliashberg equations, stopped by an error (6 atoms, 6×6×6 k-mesh, 3×3×3 q-mesh): 11 h on 60 vCPUs (Intel Xeon).", "PBEsol+SOC DFPT electron–phonon coupling with its ground state, Boltzmann resistivity and Eliashberg equations, unfinished (6 atoms, 360 k-points, 45-point q-mesh): 20 h on 60 vCPUs (Intel Xeon).", "Together these used 1846 vCPU-hours."]}}